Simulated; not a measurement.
{"conductor": "CuAl2 (θ phase)", "boundary": "(211) twin boundary", "disorientation_deg": 68, "guest": "Si in place of Cu", "series": ["The resistance that guests add to the (211) twin boundary of CuAl2 (θ phase)", "The resistance that Si adds to conductors' grain boundaries"], "method": "Landauer transmission at zero bias between two semi-infinite perfect crystals, from plane-wave PAW DFT in our DFT code, in r²SCAN, PBEsol and LAK (the meta-GGA of Lebeda, Aschebrock and Kümmel), all on one structure. The junction's potential comes from a slab of 120 atoms, with about 15 Å or more of each crystal, k-points that span 38 Å or more, a Gaussian smearing of 0.1 eV and no search for lower electronic states. Each crystal's potential comes from a bulk run of its own. The plane waves fade out smoothly around 450 eV in r²SCAN, 360 eV in PBEsol and 570 eV in LAK. The conductance per area, G, is averaged over the electrons' energies at 300 K, with the atoms at rest, and is summed over 1,161 inequivalent k-points in r²SCAN, which the program refined. With G₁ and G₂ the perfect crystals' ballistic conductances, the specific resistance is 1/G − (1/G₁ + 1/G₂)/2, a formula that takes the arriving electrons' directions to be randomised. 1 fΩ m² is 10⁻¹⁵ Ω m². Those sizes and methods are of the cell with 2.71 guests per nm². The clean boundary has the same cutoffs, in its own repeat.", "structure_found_by": "The clean boundary is flat, ordered and at 0 K. 873 trials on interatomic potentials, ranked by the learned potential PET-MAD, proposed its forms, at the crystal's own composition. r²SCAN relaxed the best in a periodic bicrystal, whose boundaries are about 14 Å apart, and this is the lowest that ended soundly, or the simplest that ties with it. It was then set between two perfect crystals at r²SCAN's lattice, which were held at the offset of that bicrystal's grains, and r²SCAN relaxed the 19 Å between them again, in a slab with about 7 Å or more of each. At 1.36 guests per nm², a learned potential proposed the guest's sites, r²SCAN relaxed 6 of them, and the lowest sound one was taken. Each denser cell starts from that site in a smaller repeat, with no new search, so it needn't be the lowest form at its coverage, and whether it would form wasn't calculated. Every cell was relaxed as a bicrystal with guests at one of its two boundaries, whose grains could part and slide, and then between perfect crystals as the clean one was. The guests are an ordered array, and not a random one. The dilute guest had no moment over 0.1 μB, so no cell has spin.", "tests": "On 15 ordered grain boundaries in 11 conductors, 25 Å of each crystal in the slab changed the resistance by at most 0.5%. Relaxing a region about 10 Å thicker around each of those boundaries changed its resistance by at most 2%. As a second code, SIESTA with TBtrans repeated 200 of our smaller ordered boundaries in PBEsol, on the same structures and by the same formula. Of those, 95 had a guest, and 183 were drawn at random. It gave no result on 2 more. Our DFT code's whole resistance differed from SIESTA's by a median 1.3%, and by at most 20%. In seven null tests, in which the guest was the host's own atom in a shaken supercell, the resistance came within 1.5% of the clean boundary's, and our margin for a real change is twice that. Without the refined run, what the guests add in the main method moved by a median 0.2% of the clean boundary's resistance, and by at most 3%, in 51 cells of 19 cases. A null test at copper's coherent twin was then 3.6% off, so without that run the margin is 7% at a boundary that reflects under a tenth.", "lab_check": "We found no usable measurement of what a known amount of an impurity adds to a boundary's resistance. On elemental metals' clean boundaries this method missed its lab check, as in earlier studies, since real polycrystals resisted up to several times as much.", "doubts": ["Some of these results are doubtful; see the notes after them."], "the_dilute_site": {"about": "In r²SCAN, PBEsol and RPBE, on r²SCAN's structures, scaled to each method's lattice, at a fixed length and at 0 K. A negative energy favours the boundary over the guest's lowest such site in the bulk. In 20 tests, twice the area moved such an energy by about 0.04 eV on average (3 to 6% of the mean size), and by 0.2 eV at most. The lab check above isn't of these energies.", "sort": "in place of Cu", "distance_from_the_boundary's_plane_A": 0.69, "segregation_energy_eV": {"r²SCAN": -0.16, "PBEsol": -0.18, "RPBE": -0.13}}, "by_coverage": [{"guests_per_nm2": 1.36, "guests'_spacing_along_their_rows_and_between_those_A": [8.4, 8.8], "doubts": ["Some of these results are doubtful; see the notes after them."], "results": {"r²SCAN": {"specific_resistance_fOhm_m2": 0.957, "conductance_per_fOhm_m2": 0.4981, "perfect_crystal's_ballistic_conductance_per_fOhm_m2": 0.951, "percent_of_channels_reflected": 47.6, "program's_estimate_of_the_k_sum's_error_in_the_conductance_percent": 0.8}, "PBEsol": {"specific_resistance_fOhm_m2": 0.915, "conductance_per_fOhm_m2": 0.5185, "perfect_crystal's_ballistic_conductance_per_fOhm_m2": 0.986, "percent_of_channels_reflected": 47.4, "program's_estimate_of_the_k_sum's_error_in_the_conductance_percent": 0.8}, "LAK": {"specific_resistance_fOhm_m2": 0.992, "conductance_per_fOhm_m2": 0.4842, "perfect_crystal's_ballistic_conductance_per_fOhm_m2": 0.932, "percent_of_channels_reflected": 48.0, "program's_estimate_of_the_k_sum's_error_in_the_conductance_percent": 0.8}}, "clean_boundary's_specific_resistance_fOhm_m2": {"r²SCAN": 0.914, "PBEsol": 0.867, "LAK": 0.948}, "added_resistance_fOhm_m2": {"r²SCAN": 0.043, "PBEsol": 0.048, "LAK": 0.044}, "added_as_percent_of_the_clean": {"r²SCAN": 5, "PBEsol": 6, "LAK": 5}, "agreement": "All 3 methods with a value have it raise the resistance, by 5% to 6%.", "in_r²SCAN": {"guest's_neighbours_within_1.25_times_its_shortest_bonds_A": {"Cu": [2.33, 2.37, 2.4], "Al": [2.61, 2.66, 2.66, 2.67, 2.69, 2.79, 2.93]}, "widening_over_the_clean_boundary_A": 0.0, "grains'_slide_from_the_start_A": 0.02, "largest_change_in_a_distance_under_3.5_A_from_the_start_A": 0.02, "guest's_Bader_charge_e": -1.49}, "notes_on_the_results": {"doubts": ["In r²SCAN and PBEsol and LAK this cell or the clean one lacks the second, refined self-consistent run, so their difference is less sure."]}}, {"guests_per_nm2": 2.71, "guests'_spacing_along_their_rows_and_between_those_A": [4.9, 7.6], "doubts": ["Some of these results are doubtful; see the notes after them."], "results": {"r²SCAN": {"specific_resistance_fOhm_m2": 1.01, "conductance_per_fOhm_m2": 0.4852, "perfect_crystal's_ballistic_conductance_per_fOhm_m2": 0.951, "percent_of_channels_reflected": 49.0, "program's_estimate_of_the_k_sum's_error_in_the_conductance_percent": 0.7}, "PBEsol": {"specific_resistance_fOhm_m2": 0.967, "conductance_per_fOhm_m2": 0.5049, "perfect_crystal's_ballistic_conductance_per_fOhm_m2": 0.987, "percent_of_channels_reflected": 48.8, "program's_estimate_of_the_k_sum's_error_in_the_conductance_percent": 0.7}, "LAK": {"specific_resistance_fOhm_m2": 1.05, "conductance_per_fOhm_m2": 0.4718, "perfect_crystal's_ballistic_conductance_per_fOhm_m2": 0.932, "percent_of_channels_reflected": 49.4, "program's_estimate_of_the_k_sum's_error_in_the_conductance_percent": 0.7}}, "clean_boundary's_specific_resistance_fOhm_m2": {"r²SCAN": 0.914, "PBEsol": 0.867, "LAK": 0.948}, "added_resistance_fOhm_m2": {"r²SCAN": 0.096, "PBEsol": 0.1, "LAK": 0.099}, "added_as_percent_of_the_clean": {"r²SCAN": 10, "PBEsol": 12, "LAK": 10}, "agreement": "All 3 methods with a value have it raise the resistance, by 10% to 12%.", "in_r²SCAN": {"guest's_neighbours_within_1.25_times_its_shortest_bonds_A": {"Cu": [2.33, 2.37, 2.41], "Al": [2.63, 2.63, 2.64, 2.66, 2.74, 2.75, 2.91]}, "widening_over_the_clean_boundary_A": 0.01, "grains'_slide_from_the_start_A": 0.04, "largest_change_in_a_distance_under_3.5_A_from_the_start_A": 0.09, "guest's_Bader_charge_e": -1.53}, "notes_on_the_results": {"doubts": ["In r²SCAN and PBEsol and LAK this cell or the clean one lacks the second, refined self-consistent run, so their difference is less sure."]}}], "the_boundary": {"about": "In r²SCAN, for the clean boundary in the periodic bicrystal. A bond joins unlike atoms within 3.2 Å. An atom is disturbed if its neighbours lie, as a root mean square, over a tenth of the shortest bond from their places in either grain.", "lattice_constants_A": [6.001, 6.001, 4.8], "energy_J_m2": 0.283, "excess_volume_A3_per_A2": 0.0, "repeat's_area_A2": 36.9, "the_boundary's_plane_is": "no mirror or glide plane", "disturbed_atoms_per_nm2": 35.2, "net_bonds_missing_per_nm2": 2.7, "shortest_distances_A": {"bicrystal": {"Al–Al": 2.63, "Al–Cu": 2.45, "Cu–Cu": 2.38}, "bulk": {"Al–Al": 2.7, "Al–Cu": 2.56, "Cu–Cu": 2.4}}}, "structure_at_2.71_guests_per_nm2": {"guest's_place_among_the_atoms_between_counted_from_0": 24, "repeat_in_the_plane_A": [[7.6847, 0.0, 0.0], [0.8445, 4.8015, 0.0]], "lower_crystal": {"fills_the_heights_below_A": 4.833, "vectors_A": [[0.8445, 4.8015, 0.0], [-7.6847, 0.0, 0.0], [-3.8423, -1.8753, 2.3425]], "atoms_A": [["Cu", 8.468, 4.676, 6.59], ["Cu", 6.969, 6.139, 7.761], ["Al", 12.307, 5.276, 8.294], ["Al", 6.972, 3.663, 8.399], ["Al", 9.964, 3.132, 7.974], ["Al", 9.316, 5.807, 8.72]]}, "atoms_between_A": [["Cu", 2.286, 3.218, 5.412], ["Al", 5.282, 0.22, 5.629], ["Al", 7.629, 2.352, 5.949], ["Al", 2.283, 0.742, 6.05], ["Al", 4.629, 2.896, 6.378], ["Cu", 8.47, 4.68, 6.589], ["Cu", 6.12, 1.357, 7.756], ["Al", 2.277, 3.146, 7.977], ["Al", 3.77, 0.496, 8.283], ["Al", 6.957, 3.682, 8.37], ["Al", 0.784, 1.015, 8.707], ["Cu", 4.617, 2.83, 8.939], ["Cu", 3.125, 4.283, 10.131], ["Al", 6.118, 1.314, 10.295], ["Al", 0.769, 3.417, 10.568], ["Al", 3.123, 1.807, 10.721], ["Al", 5.465, 4.011, 11.062], ["Cu", 0.768, 0.939, 11.257], ["Cu", 6.944, 2.474, 12.394], ["Al", 3.105, 4.195, 12.704], ["Al", 7.771, 4.769, 12.93], ["Al", 4.626, 1.67, 12.964], ["Al", 1.608, 2.013, 13.289], ["Cu", 5.438, 4.042, 13.673], ["Si", 7.052, 2.617, 14.759], ["Al", 3.219, 0.744, 15.112], ["Al", 1.741, 3.654, 15.371], ["Al", 6.152, 0.294, 15.622], ["Al", 4.675, 2.89, 15.838], ["Cu", 0.872, 1.294, 15.954], ["Cu", 3.201, 4.528, 17.18], ["Al", 7.089, 2.768, 17.497], ["Al", 4.681, 0.567, 17.796], ["Al", 2.341, 2.213, 17.836], ["Al", 0.051, 0.105, 18.142], ["Cu", 4.713, 3.036, 18.348], ["Cu", 6.21, 1.567, 19.554], ["Al", 3.219, 4.574, 19.748], ["Al", 0.882, 2.425, 20.086], ["Al", 6.214, 4.038, 20.19], ["Al", 3.869, 1.889, 20.496], ["Cu", 0.035, 0.101, 20.711], ["Cu", 2.38, 3.427, 21.874], ["Al", 6.224, 1.636, 22.101], ["Al", 4.721, 4.287, 22.417], ["Al", 1.538, 1.099, 22.519], ["Al", 7.721, 3.765, 22.841], ["Cu", 3.876, 1.963, 23.057]], "upper_crystal": {"fills_the_heights_above_A": 23.636, "vectors_A": [[-0.8445, -4.8015, 0.0], [7.6847, 0.0, 0.0], [3.8423, 1.8753, 2.3425]], "atoms_A": [["Cu", 0.028, 0.081, 20.707], ["Cu", 1.527, -1.382, 21.879], ["Al", -3.811, -0.519, 22.412], ["Al", 1.524, 1.094, 22.517], ["Al", -1.468, 1.625, 22.091], ["Al", -0.819, -1.05, 22.837]]}}, "notes_on_the_results": {"doubts": ["Its disturbed atoms lie in separate layers, or spread over more than 9 Å, so it may include a fault beside the named boundary, and its values are those of the whole."]}, "run_times": ["r²SCAN relaxation between two leads, in our DFT code (84 atoms): 11 s on one H200.", "r²SCAN relaxation of a bicrystal and its third vector, in our DFT code, 2 runs (144 atoms): 73 to 108 s each on 32 vCPUs (AMD EPYC 9755, Intel Xeon).", "r²SCAN relaxation between two leads, in our DFT code, 2 runs (84 to 168 atoms): 52 to 217 s each on 32 vCPUs (Intel Xeon).", "r²SCAN transmission in our DFT code, 3 runs (120 to 240 atoms): 2,376 to 6,536 s each on 32 vCPUs (AMD EPYC 9755, Intel Xeon).", "PBEsol transmission in our DFT code, 3 runs (120 to 240 atoms): 1,419 to 4,441 s each on 32 vCPUs (AMD EPYC 9755, Intel Xeon).", "LAK transmission in our DFT code, 3 runs (120 to 240 atoms): 1,526 to 5,733 s each on 32 vCPUs (AMD EPYC, Intel Xeon).", "r²SCAN relaxation of a bicrystal and its third vector, in our DFT code, 2 runs (72 atoms): 87 to 128 s each on 16 vCPUs (AMD EPYC 9755, Intel Xeon)."]}